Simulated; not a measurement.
{"material": "amorphous Fe₇₈B₁₄Hf₈", "nominal_atomic_percent": {"B": 14.0, "Fe": 78.0, "Hf": 8.0}, "how_its_cells_were_made": "The learned potential PET-OMat-S 1.0 cooled 4 melts of about 100 atoms (starting temperature 3100 to 4100 K) at 84 to 110 K/ps, with its pressure corrected to DFT's, to 45% of their starting temperature, and then to 300 K in a few ps. VASP, in r²SCAN at one k-point, with collinear spin from a ferromagnetic start, then relaxed each glass's atoms and volume at 0 K. So fast a quench leaves more disorder than a real glass has, and the composition may really crystallise or unmix.", "cell": "Number 2 of 4. One cell's values scatter about the glass's.", "atoms_in_the_cell": {"B": 14, "Fe": 78, "Hf": 8}, "structure": {"method": "A learned potential's quench, relaxed in r²SCAN by VASP.", "cubic_cell_side_angstrom": 10.53, "positions_angstrom": {"B": [[6.4, 9.34, 5.81], [7.6, 6.25, 4.9], [3.27, 1.2, 9.45], [1.71, 8.62, 9.75], [2.0, 5.78, 3.35], [4.12, 1.15, 0.52], [9.51, 1.02, 3.63], [2.22, 8.3, 4.95], [7.53, 0.16, 0.04], [3.78, 2.99, 3.27], [8.59, 10.47, 9.22], [5.78, 1.12, 7.67], [9.96, 7.17, 6.41], [3.54, 3.14, 6.21]], "Fe": [[0.79, 0.43, 4.42], [0.44, 0.08, 6.94], [3.45, 6.9, 4.27], [7.63, 1.8, 4.22], [1.2, 1.8, 8.89], [2.56, 4.36, 1.99], [7.69, 4.22, 8.51], [4.61, 3.06, 1.43], [4.64, 9.91, 1.83], [6.97, 3.15, 2.3], [3.1, 1.16, 2.36], [7.6, 2.67, 6.49], [8.11, 8.13, 5.61], [2.25, 9.57, 3.09], [7.38, 7.16, 3.08], [5.44, 3.19, 7.22], [0.16, 5.92, 7.97], [3.67, 7.89, 9.13], [4.75, 9.75, 7.01], [3.52, 7.71, 6.63], [0.75, 8.67, 1.11], [2.5, 10.05, 5.92], [6.66, 5.1, 6.24], [1.32, 4.27, 9.54], [7.68, 8.58, 9.61], [2.57, 10.21, 0.31], [5.44, 7.3, 0.39], [4.16, 5.21, 6.09], [3.23, 3.56, 8.27], [5.43, 3.25, 4.8], [0.99, 7.54, 3.37], [5.74, 7.33, 5.29], [2.53, 2.6, 0.28], [2.66, 5.91, 7.99], [7.27, 10.26, 7.5], [10.03, 7.68, 9.71], [7.14, 1.8, 8.96], [7.91, 4.3, 4.27], [9.94, 3.58, 8.05], [8.06, 0.75, 2.13], [9.07, 7.35, 1.38], [9.6, 5.22, 10.1], [6.44, 4.15, 0.13], [4.92, 2.57, 9.58], [0.21, 10.12, 9.39], [8.62, 4.98, 1.87], [3.82, 1.36, 7.46], [9.26, 1.28, 7.89], [9.2, 9.75, 0.58], [1.22, 8.13, 7.66], [8.68, 0.06, 5.57], [2.55, 10.05, 8.39], [1.48, 2.58, 3.39], [9.3, 8.95, 7.62], [0.21, 8.76, 5.42], [0.4, 3.6, 1.19], [6.22, 1.45, 0.79], [0.21, 4.68, 3.74], [6.71, 9.61, 3.81], [5.92, 0.86, 5.6], [0.57, 5.96, 1.58], [8.31, 6.6, 7.96], [6.32, 8.04, 7.67], [5.43, 1.27, 3.16], [1.46, 4.22, 6.68], [9.51, 6.62, 4.2], [6.95, 9.09, 1.42], [1.58, 6.57, 9.95], [4.38, 9.48, 4.6], [9.37, 2.85, 2.78], [9.26, 5.12, 6.15], [1.33, 6.36, 5.57], [3.48, 1.5, 4.75], [1.84, 1.89, 6.43], [5.16, 7.86, 2.83], [3.72, 5.09, 10.5], [2.75, 4.2, 4.56], [7.53, 6.29, 10.38]], "Hf": [[5.27, 10.07, 9.61], [0.5, 0.83, 1.58], [3.04, 7.37, 1.51], [10.03, 2.6, 5.45], [9.36, 9.19, 3.23], [5.26, 5.24, 2.93], [8.9, 2.44, 0.04], [5.36, 5.73, 8.51]]}}, "density": {"method": "The volume that VASP's r²SCAN gave after the learned potential's quench.", "known_error": "Against 31 measured amorphous metals it was 3% high on average, and its root-mean-square error in a change was 9%.", "g_per_cm3": 8.44}}